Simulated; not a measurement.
{"formula": "Li2Ba2Pb7(P4O13)2(P2O7)2", "space_group": "P-1", "property": "electric field gradients and quadrupole couplings", "method": {"name": "r²SCAN", "program": "dft", "known_error": "In our tests on 74 crystals, 83 quadrupole couplings of various elements lay typically 10% from the measured ones, and within 25% four times in five, though small ones can be far off."}, "notes": ["The gradients are for atoms at rest. Vzz is the tensor's principal value of largest size. A coupling is the size of eQVzz/h, for the isotope's tabulated quadrupole moment Q (Stone, IAEA, INDC(NDS)-0833, 2021). A site's number counts its element's sites in the structure's order.", "Spin–orbit coupling is left out, which can move the gradients at and beside Pb. In our tests it moved some heavy elements' by next to nothing, and Bi's in Bi₂Se₃ by over half.", "We haven't compared a gradient at Pb1, Pb2, Pb3 and Pb4 with measurement, so the known error doesn't cover it.", "The remaining notes are on the crystal's structure and ground state.", "The gap in r²SCAN is typically 20 to 30% too narrow, by our tests.", "With spin–orbit coupling a gap in r²SCAN is usually too narrow, so it needn't be nearer the real one than the gap without."], "caution": "Some of these results are doubtful; see the notes after them.", "values": {"sites": {"Li": {"Vzz_1e21_V_per_m2": 0.129, "asymmetry": 0.49, "Vzz_axis": "at 76° to its shortest bond (to O)", "isotope": "7Li", "quadrupole_coupling_size_MHz": 0.125, "highest_NQR_line_MHz": 0.065}, "Ba": {"Vzz_1e21_V_per_m2": 8.04, "asymmetry": 0.4, "isotope": "137Ba", "quadrupole_coupling_size_MHz": 45.9, "highest_NQR_line_MHz": 23.6}, "Pb1": {"Vzz_1e21_V_per_m2": -20.3, "asymmetry": 0.98}, "Pb2": {"Vzz_1e21_V_per_m2": -7.59, "asymmetry": 0.64}, "Pb3": {"Vzz_1e21_V_per_m2": -11.9, "asymmetry": 0.86}, "Pb4": {"Vzz_1e21_V_per_m2": -14.7, "asymmetry": 0.87}, "P1": {"Vzz_1e21_V_per_m2": 5.3, "asymmetry": 0.29}, "P2": {"Vzz_1e21_V_per_m2": -6.71, "asymmetry": 0.78}, "P3": {"Vzz_1e21_V_per_m2": 6.32, "asymmetry": 0.37}, "P4": {"Vzz_1e21_V_per_m2": 6.98, "asymmetry": 0.08}, "P5": {"Vzz_1e21_V_per_m2": 5.93, "asymmetry": 0.17}, "P6": {"Vzz_1e21_V_per_m2": -7.56, "asymmetry": 0.6}, "O1": {"Vzz_1e21_V_per_m2": 7.84, "asymmetry": 0.18, "isotope": "17O", "quadrupole_coupling_size_MHz": 4.85, "highest_NQR_line_MHz": 1.45}, "O2": {"Vzz_1e21_V_per_m2": 7.84, "asymmetry": 0.13, "isotope": "17O", "quadrupole_coupling_size_MHz": 4.85, "highest_NQR_line_MHz": 1.45}, "O3": {"Vzz_1e21_V_per_m2": 12.4, "asymmetry": 0.57, "isotope": "17O", "quadrupole_coupling_size_MHz": 7.71, "highest_NQR_line_MHz": 2.19}, "O4": {"Vzz_1e21_V_per_m2": 7.91, "asymmetry": 0.15, "isotope": "17O", "quadrupole_coupling_size_MHz": 4.89, "highest_NQR_line_MHz": 1.46}, "O5": {"Vzz_1e21_V_per_m2": 8.61, "asymmetry": 0.54, "isotope": "17O", "quadrupole_coupling_size_MHz": 5.33, "highest_NQR_line_MHz": 1.52}, "O6": {"Vzz_1e21_V_per_m2": 7.68, "asymmetry": 0.06, "isotope": "17O", "quadrupole_coupling_size_MHz": 4.76, "highest_NQR_line_MHz": 1.43}, "O7": {"Vzz_1e21_V_per_m2": 7.35, "asymmetry": 0.18, "isotope": "17O", "quadrupole_coupling_size_MHz": 4.55, "highest_NQR_line_MHz": 1.36}, "O8": {"Vzz_1e21_V_per_m2": 7.68, "asymmetry": 0.39, "isotope": "17O", "quadrupole_coupling_size_MHz": 4.75, "highest_NQR_line_MHz": 1.39}, "O9": {"Vzz_1e21_V_per_m2": 8.64, "asymmetry": 0.4, "isotope": "17O", "quadrupole_coupling_size_MHz": 5.35, "highest_NQR_line_MHz": 1.56}, "O10": {"Vzz_1e21_V_per_m2": 7.48, "asymmetry": 0.32, "isotope": "17O", "quadrupole_coupling_size_MHz": 4.63, "highest_NQR_line_MHz": 1.36}, "O11": {"Vzz_1e21_V_per_m2": 12.8, "asymmetry": 0.5, "isotope": "17O", "quadrupole_coupling_size_MHz": 7.92, "highest_NQR_line_MHz": 2.27}, "O12": {"Vzz_1e21_V_per_m2": 8.18, "asymmetry": 0.1, "isotope": "17O", "quadrupole_coupling_size_MHz": 5.07, "highest_NQR_line_MHz": 1.52}, "O13": {"Vzz_1e21_V_per_m2": 8.36, "asymmetry": 0.37, "isotope": "17O", "quadrupole_coupling_size_MHz": 5.18, "highest_NQR_line_MHz": 1.51}, "O14": {"Vzz_1e21_V_per_m2": 8.05, "asymmetry": 0.42, "isotope": "17O", "quadrupole_coupling_size_MHz": 4.98, "highest_NQR_line_MHz": 1.45}, "O15": {"Vzz_1e21_V_per_m2": 13.8, "asymmetry": 0.3, "isotope": "17O", "quadrupole_coupling_size_MHz": 8.56, "highest_NQR_line_MHz": 2.52}, "O16": {"Vzz_1e21_V_per_m2": 13.1, "asymmetry": 0.49, "isotope": "17O", "quadrupole_coupling_size_MHz": 8.13, "highest_NQR_line_MHz": 2.34}, "O17": {"Vzz_1e21_V_per_m2": 7.7, "asymmetry": 0.37, "isotope": "17O", "quadrupole_coupling_size_MHz": 4.76, "highest_NQR_line_MHz": 1.39}, "O18": {"Vzz_1e21_V_per_m2": 7.95, "asymmetry": 0.17, "isotope": "17O", "quadrupole_coupling_size_MHz": 4.92, "highest_NQR_line_MHz": 1.47}, "O19": {"Vzz_1e21_V_per_m2": 8.29, "asymmetry": 0.1, "isotope": "17O", "quadrupole_coupling_size_MHz": 5.13, "highest_NQR_line_MHz": 1.54}, "O20": {"Vzz_1e21_V_per_m2": 7.34, "asymmetry": 0.25, "isotope": "17O", "quadrupole_coupling_size_MHz": 4.55, "highest_NQR_line_MHz": 1.35}}}, "structure": {"cell": {"a": 7.452, "b": 7.808, "c": 15.532, "alpha": 80.38, "beta": 85.29, "gamma": 79.17}, "sites": [["Li", "2i", 0.0001, 0.4911, 0.3102], ["Ba", "2i", 0.1673, 0.0011, 0.2489], ["Pb", "1a", 0, 0, 0], ["Pb", "2i", 0.2364, 0.6394, 0.4963], ["Pb", "2i", 0.3906, 0.3079, 0.003], ["Pb", "2i", 0.4073, 0.6817, 0.7538], ["P", "2i", 0.0292, 0.5996, 0.8777], ["P", "2i", 0.1851, 0.0464, 0.5864], ["P", "2i", 0.2124, 0.6351, 0.1479], ["P", "2i", 0.2811, 0.2689, 0.4239], ["P", "2i", 0.3286, 0.0378, 0.8412], ["P", "2i", 0.3869, 0.2642, 0.6728], ["O", "2i", 0.0044, 0.1593, 0.603], ["O", "2i", 0.0342, 0.6524, 0.7792], ["O", "2i", 0.0492, 0.5829, 0.0987], ["O", "2i", 0.0964, 0.3914, 0.4261], ["O", "2i", 0.1042, 0.2615, 0.0775], ["O", "2i", 0.1503, 0.6407, 0.2419], ["O", "2i", 0.1628, 0.9741, 0.8176], ["O", "2i", 0.1969, 0.8518, 0.6131], ["O", "2i", 0.2196, 0.558, 0.9133], ["O", "2i", 0.2371, 0.8161, 0.0988], ["O", "2i", 0.2564, 0.082, 0.4872], ["O", "2i", 0.2551, 0.4302, 0.6452], ["O", "2i", 0.306, 0.0886, 0.9323], ["O", "2i", 0.3353, 0.2114, 0.3355], ["O", "2i", 0.3379, 0.0974, 0.6394], ["O", "2i", 0.3529, 0.2195, 0.7772], ["O", "2i", 0.3811, 0.4945, 0.1327], ["O", "2i", 0.4138, 0.7402, 0.3469], ["O", "2i", 0.4255, 0.3427, 0.4623], ["O", "2i", 0.4972, 0.0965, 0.172]], "relaxed_in": "r²SCAN", "starting_structure": "a measured one from the Crystallography Open Database"}, "ground_state": {"method": "r²SCAN", "program": "dft", "energy_above_hull_meV_per_atom": 0, "magnetic_order": "none"}, "notes_on_the_results": {"notes": ["Where the asymmetry is near 1, Vzz's sign and axis say little.", "The remaining notes are on the crystal's structure and ground state.", "The ground state's band edges weren't searched for again with spin–orbit coupling, so its gap with that may be too wide."]}, "run_times": {"this_property": ["r²SCAN single point with electric field gradients (63 atoms, 50 k-points): 48 s on 16 vCPUs (AMD EPYC)."]}}